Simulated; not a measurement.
{"material": "amorphous SiO₂/largely crystalline HfO₂ with an oxide layer of 75% B and 25% In", "family": "dipole layers between amorphous silica and largely crystalline hafnia", "design": {"dopant": "B", "codopant": "In", "share": 25}, "added_cations_1e14_per_cm2": {"B": 5.44, "In": 1.81}, "method": "Learned potentials made this structure. NEP89 quenched the two films, and PET-MAD relaxed them, and then, with every mass set to 25 u, melted the middle of the stack at 5000 K, held it at 3200 K for 4.5 ps, cooled it to 1400 K in 9 ps and then to 100 K, and relaxed it. r²SCAN at 500 eV (PAW, Γ point, dipole correction) then relaxed it for up to 12 steps, towards 0.12 eV/Å. Atoms tagged 0 stayed where the potentials put them, and those tagged 2 moved as one body. The undoped stacks' and crystalline oxides' values were calculated beforehand in the DFT code, with the same PAW files. A threshold shift is the vacuum step of a blank, which is the same stack with a layer of HfO₂, less this stack's.", "check_against_measurements": "This method missed its check: for six elements, differences between mean shifts were 0.32 V off, where 0.25 was allowed and predicting no change gives 0.44. That supports a large change's direction, and not its size. The other quantities are unchecked. No measured shift was compared for B. No measured shift was compared for In.", "limits": "There is no silicon channel, gate metal or fixed charge, and the layer was put at the interface by hand. The potentials have no explicit long-range electrostatics. PET-MAD's energies favour large dipoles more than r²SCAN's do, so it probably exaggerates differences between layers. The slab's free faces can set its gap. The melt's height is fixed by an assumed volume for each oxide, which the added thickness mostly repeats.", "note": "This is one small glass. Its step scatters from glass to glass by 0.6 to 1.2 V, depending on the layer, so only the mean of many is a prediction. A state's shares are as the DFT code divides it among the atoms, and another division would give other shares.", "zero_of_the_shifts": "The blank only adds HfO₂ to HfO₂, which should shift nothing, yet its vacuum step lies 0.26 ± 0.05 V from that of the stack with no layer, for an unknown cause. So the zero of these shifts is unsure by about that much, and those from the blank were mostly more negative than the measured ones. This layer's mean shift is negative from the blank and positive from the stack with no layer, so the calculation doesn't show which way it moves a threshold.", "threshold_shift_of_all_cells_V": {"mean": -0.153, "standard_error": 0.076, "cells": 126, "mean_from_the_stack_with_no_layer": 0.111}, "r2SCAN": {"vacuum_step_hafnia_less_silica_eV": -2.706, "slab_gap_eV": 3.446, "highest_filled_state_shares": {"O": 0.95, "Si": 0.03, "Hf": 0.0, "B": 0.0, "In": 0.02}, "lowest_empty_state_shares": {"O": 0.43, "Si": 0.01, "Hf": 0.44, "B": 0.01, "In": 0.12}, "threshold_shift_V": 1.135, "largest_force_left_eV_per_angstrom": 0.065, "dopants": {"B": {"effective_coordination_number": 2.96, "oxygen_bond_angstrom": 1.369, "share_of_its_oxygens_on_Si": 0.19, "share_of_its_oxygens_on_Hf": 0.69}, "In": {"effective_coordination_number": 3.48, "oxygen_bond_angstrom": 2.024, "share_of_its_oxygens_on_Si": 0.71, "share_of_its_oxygens_on_Hf": 0.29}}, "Si_O_Si_bridges": 42, "oxygens_on_one_Si": 12, "O_O_bonds": 0}, "structure_from_the_learned_potentials": {"cell_angstrom": [10.5, 10.5, 29.0], "elements": "O Si Si O O Si Si O O Si O O O O O O Si Si O O O O O Si O O O O O Si O O Si Si Si O O O O O Si O Si O O Si O Si O O O O O O Si Si Si O Si O Si O O O O O Si Si Si O O O O O O O Hf O O Hf Hf O Hf O Hf O O Hf O O O Hf O O Hf O Hf O O Hf O O O O Hf O O O Hf Hf O O O Hf O Hf O Hf O O O Hf O Hf O Hf O O O Hf O O Hf O O Hf O Hf O O O Hf O O B In O B O B O O In O B O O B O B O O O O", "tags": "01110110100100100000110011110000010110001101001101000110001101001101100012212112121121211212222111121122221221122221211121122112121112212211212211111111111111111111", "positions_angstrom": [[3.617, 1.126, 7.524], [1.133, 10.168, 12.976], [7.237, 1.888, 11.272], [8.018, 1.002, 10.206], [2.63, 7.328, 5.698], [9.746, 6.138, 10.317], [1.394, 1.958, 11.02], [6.095, 4.151, 5.935], [0.755, 5.537, 10.334], [1.507, 3.139, 6.32], [9.418, 0.23, 6.151], [1.997, 8.181, 10.204], [2.141, 4.634, 6.081], [0.182, 6.115, 6.143], [6.127, 2.859, 10.392], [10.441, 2.784, 5.988], [6.279, 2.517, 6.125], [1.749, 6.162, 6.474], [7.219, 9.412, 7.003], [8.988, 1.961, 8.074], [4.908, 3.057, 15.778], [1.669, 1.032, 12.305], [2.459, 2.173, 5.424], [8.832, 9.543, 7.104], [6.161, 4.592, 17.694], [4.301, 8.018, 11.354], [8.768, 5.123, 11.148], [6.138, 6.313, 10.626], [9.32, 8.074, 6.708], [2.61, 7.685, 8.793], [4.846, 8.746, 6.464], [6.202, 2.205, 7.724], [6.778, 5.261, 6.925], [9.326, 8.494, 12.401], [9.443, 6.507, 7.079], [0.114, 1.436, 10.135], [9.069, 4.768, 13.835], [1.699, 2.822, 7.915], [9.465, 6.393, 8.711], [7.808, 2.2, 5.673], [1.904, 4.963, 11.322], [9.622, 7.503, 11.158], [3.26, 8.761, 6.241], [8.216, 2.847, 12.11], [5.09, 1.649, 5.408], [9.194, 1.832, 6.45], [2.694, 1.769, 10.034], [2.692, 7.866, 11.666], [9.324, 9.931, 8.603], [6.658, 4.713, 12.971], [3.969, 6.852, 9.107], [2.619, 8.9, 7.719], [6.53, 4.688, 8.425], [10.298, 9.775, 12.15], [4.901, 4.398, 16.637], [3.077, 2.262, 8.551], [6.088, 8.315, 7.37], [6.265, 6.781, 6.88], [8.184, 4.437, 12.516], [2.23, 8.971, 12.736], [3.602, 1.123, 5.893], [1.238, 3.472, 11.634], [8.343, 5.433, 6.58], [1.749, 6.509, 8.081], [6.677, 0.773, 12.335], [3.407, 4.503, 10.977], [5.746, 3.326, 8.802], [9.33, 0.93, 9.288], [5.167, 7.422, 10.071], [5.972, 8.356, 9.003], [3.092, 10.142, 5.391], [4.138, 3.494, 8.651], [7.807, 9.126, 12.125], [0.234, 7.892, 21.586], [0.283, 9.643, 23.541], [6.153, 0.289, 17.742], [1.649, 9.641, 22.066], [6.391, 7.91, 17.935], [7.254, 1.346, 15.576], [6.898, 2.634, 22.084], [7.781, 9.516, 18.288], [5.486, 0.889, 21.596], [7.624, 6.161, 17.79], [4.168, 2.607, 19.694], [9.489, 4.385, 23.176], [4.624, 10.407, 14.799], [8.341, 9.639, 23.606], [0.052, 4.404, 19.487], [3.538, 7.827, 18.006], [8.009, 4.384, 21.798], [6.596, 9.663, 19.98], [6.898, 6.135, 22.084], [3.084, 9.639, 23.6], [8.343, 6.138, 23.606], [1.648, 2.64, 22.063], [4.02, 9.709, 19.558], [5.045, 7.809, 19.481], [4.033, 6.103, 19.859], [6.596, 6.09, 19.858], [6.901, 9.636, 22.08], [1.381, 9.608, 19.855], [3.773, 1.054, 17.639], [5.528, 2.634, 23.556], [5.482, 4.384, 21.598], [1.647, 6.141, 22.066], [2.764, 7.892, 21.782], [8.557, 9.946, 16.315], [8.012, 7.886, 21.792], [9.488, 7.887, 23.176], [5.106, 4.565, 19.556], [8.925, 7.722, 18.162], [5.483, 7.88, 21.597], [8.342, 2.634, 23.609], [9.49, 0.888, 23.175], [5.528, 6.133, 23.557], [2.557, 9.755, 18.021], [0.232, 4.39, 21.584], [5.214, 0.803, 19.466], [4.666, 5.756, 15.859], [8.966, 5.07, 18.689], [0.285, 2.64, 23.542], [0.098, 8.013, 19.306], [6.877, 2.429, 19.815], [4.231, 4.388, 23.178], [5.527, 9.637, 23.547], [3.257, 7.097, 16.176], [0.932, 6.196, 19.824], [2.766, 0.889, 21.78], [9.309, 2.683, 19.909], [4.231, 7.888, 23.178], [2.906, 9.302, 16.046], [1.256, 0.977, 18.008], [10.418, 0.857, 19.515], [2.762, 4.393, 21.782], [0.284, 6.138, 23.542], [2.591, 2.613, 18.33], [0.237, 0.894, 21.584], [4.232, 0.887, 23.176], [8.145, 10.323, 14.038], [8.503, 1.106, 18.544], [8.014, 0.887, 21.789], [5.372, 1.164, 16.078], [3.085, 2.64, 23.593], [3.085, 6.142, 23.597], [8.151, 2.136, 19.378], [10.277, 8.932, 15.529], [4.119, 8.033, 14.606], [9.132, 5.094, 15.164], [2.242, 6.363, 12.21], [7.489, 10.253, 12.819], [3.74, 4.227, 17.795], [1.086, 4.038, 17.682], [5.209, 4.865, 11.665], [1.379, 2.688, 19.939], [0.832, 4.89, 16.55], [8.211, 5.772, 15.912], [10.245, 4.582, 15.83], [3.892, 9.288, 15.043], [9.623, 7.866, 13.875], [7.988, 0.259, 15.309], [9.357, 9.627, 19.67], [0.853, 10.341, 14.548], [0.815, 8.637, 17.464], [1.648, 5.932, 16.256]]}, "structure_after_r2SCAN": {"cell_angstrom": [10.5, 10.5, 29.0], "elements": "O Si Si O O Si Si O O Si O O O O O O Si Si O O O O O Si O O O O O Si O O Si Si Si O O O O O Si O Si O O Si O Si O O O O O O Si Si Si O Si O Si O O O O O Si Si Si O O O O O O O Hf O O Hf Hf O Hf O Hf O O Hf O O O Hf O O Hf O Hf O O Hf O O O O Hf O O O Hf Hf O O O Hf O Hf O Hf O O O Hf O Hf O Hf O O O Hf O O Hf O O Hf O Hf O O O Hf O O B In O B O B O O In O B O O B O B O O O O", "tags": "01110110100100100000110011110000010110001101001101000110001101001101100012212112121121211212222111121122221221122221211121122112121112212211212211111111111111111111", "positions_angstrom": [[3.617, 1.126, 7.524], [0.986, 10.124, 12.881], [7.16, 1.823, 11.198], [7.971, 0.955, 10.15], [2.63, 7.328, 5.698], [9.707, 6.03, 10.263], [1.365, 1.956, 11.003], [6.095, 4.151, 5.935], [0.729, 5.482, 10.332], [1.507, 3.139, 6.32], [9.418, 0.23, 6.151], [1.955, 8.15, 10.196], [2.141, 4.634, 6.081], [0.182, 6.115, 6.143], [6.092, 2.85, 10.377], [10.441, 2.784, 5.988], [6.279, 2.517, 6.125], [1.749, 6.162, 6.474], [7.219, 9.412, 7.003], [8.988, 1.961, 8.074], [4.768, 2.945, 15.366], [1.576, 0.986, 12.268], [2.459, 2.173, 5.424], [8.832, 9.543, 7.104], [6.004, 4.465, 17.328], [4.256, 8.062, 11.332], [8.702, 4.945, 10.953], [6.113, 6.345, 10.66], [9.32, 8.074, 6.708], [2.61, 7.685, 8.793], [4.846, 8.746, 6.464], [6.202, 2.205, 7.724], [6.778, 5.261, 6.925], [9.177, 8.419, 12.262], [9.443, 6.507, 7.079], [0.076, 1.452, 10.133], [9.112, 4.727, 13.585], [1.699, 2.822, 7.915], [9.465, 6.393, 8.711], [7.808, 2.2, 5.673], [1.885, 4.945, 11.318], [9.513, 7.367, 11.116], [3.26, 8.761, 6.241], [8.166, 2.714, 12.077], [5.09, 1.649, 5.408], [9.194, 1.832, 6.45], [2.676, 1.766, 10.036], [2.656, 7.854, 11.65], [9.324, 9.931, 8.603], [6.655, 4.624, 12.89], [3.969, 6.852, 9.107], [2.619, 8.9, 7.719], [6.53, 4.688, 8.425], [10.184, 9.682, 12.025], [4.756, 4.262, 16.259], [3.077, 2.262, 8.551], [6.088, 8.315, 7.37], [6.265, 6.781, 6.88], [8.148, 4.325, 12.354], [2.119, 8.946, 12.711], [3.602, 1.123, 5.893], [1.244, 3.452, 11.669], [8.343, 5.433, 6.58], [1.749, 6.509, 8.081], [6.505, 0.684, 12.171], [3.382, 4.505, 10.946], [5.746, 3.326, 8.802], [9.312, 0.924, 9.274], [5.152, 7.449, 10.073], [5.972, 8.356, 9.003], [3.092, 10.142, 5.391], [4.138, 3.494, 8.651], [7.666, 9.044, 11.935], [0.005, 7.747, 21.22], [0.054, 9.499, 23.174], [5.957, 0.14, 17.384], [1.42, 9.497, 21.7], [6.21, 7.774, 17.597], [7.102, 1.294, 15.319], [6.668, 2.49, 21.718], [7.584, 9.384, 17.949], [5.257, 0.745, 21.23], [7.445, 6.049, 17.435], [3.956, 2.462, 19.364], [9.26, 4.241, 22.81], [4.558, 10.265, 14.437], [8.112, 9.494, 23.24], [-0.131, 4.273, 19.13], [3.382, 7.685, 17.607], [7.78, 4.24, 21.431], [6.379, 9.531, 19.63], [6.668, 5.991, 21.718], [2.855, 9.495, 23.234], [8.114, 5.994, 23.24], [1.419, 2.496, 21.697], [3.816, 9.57, 19.178], [4.836, 7.66, 19.105], [3.828, 5.945, 19.46], [6.382, 5.955, 19.507], [6.672, 9.492, 21.713], [1.185, 9.462, 19.496], [3.608, 0.935, 17.268], [5.298, 2.49, 23.19], [5.253, 4.24, 21.232], [1.418, 5.997, 21.699], [2.534, 7.747, 21.416], [8.393, 9.888, 16.063], [7.783, 7.742, 21.426], [9.258, 7.743, 22.81], [4.916, 4.415, 19.177], [8.76, 7.614, 17.768], [5.254, 7.736, 21.231], [8.113, 2.49, 23.243], [9.261, 0.744, 22.808], [5.299, 5.989, 23.19], [2.397, 9.616, 17.628], [0.003, 4.246, 21.218], [5.013, 0.664, 19.096], [4.51, 5.636, 15.515], [8.794, 5.01, 18.392], [0.056, 2.496, 23.175], [-0.09, 7.869, 18.957], [6.67, 2.299, 19.457], [4.002, 4.244, 22.812], [5.298, 9.493, 23.181], [3.096, 6.973, 15.768], [0.755, 6.056, 19.495], [2.537, 0.745, 21.414], [9.109, 2.575, 19.528], [4.002, 7.743, 22.812], [2.811, 9.181, 15.662], [1.081, 0.826, 17.657], [10.227, 0.723, 19.149], [2.533, 4.249, 21.416], [0.054, 5.994, 23.176], [2.412, 2.465, 17.98], [0.008, 0.75, 21.218], [4.003, 0.743, 22.81], [8.066, 10.287, 13.796], [8.298, 0.959, 18.228], [7.785, 0.743, 21.423], [5.207, 1.056, 15.721], [2.856, 2.496, 23.226], [2.856, 5.997, 23.231], [7.949, 2.009, 19.027], [10.085, 8.818, 15.316], [4.067, 7.889, 14.252], [9.016, 5.009, 14.908], [2.214, 6.347, 12.213], [7.351, 10.178, 12.611], [3.607, 4.036, 17.415], [0.979, 3.92, 17.383], [5.181, 4.863, 11.626], [1.175, 2.523, 19.586], [0.704, 4.752, 16.246], [8.04, 5.679, 15.585], [10.032, 4.468, 15.681], [3.821, 9.146, 14.668], [9.421, 7.758, 13.73], [7.86, 0.221, 15.058], [9.173, 9.483, 19.316], [0.635, 10.305, 14.437], [0.69, 8.46, 17.132], [1.534, 5.745, 15.862]]}, "run_times": ["melt and quench of 2 cells with the learned potential PET-MAD, 64 runs (164 atoms): 2,029 to 5,369 s each on 4 vCPUs (AMD EPYC, Intel Xeon).", "r²SCAN relaxation, 127 runs (164 atoms): 110 to 740 s each on 16 vCPUs (AMD EPYC, Intel Xeon).", "HSE06 single point, 4 runs (164 atoms): 589 to 679 s each on 16 vCPUs (AMD EPYC)."]}